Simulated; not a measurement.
{"formula": "MgB2", "space_group": "P6/mmm", "property": "the elastic constants, and the bulk, shear and Young's moduli", "method": {"name": "small strains, starting from the crystal as relaxed in revTPSS", "program": "VASP 6.6.1", "run_in": "revTPSS", "as_run": ["VASP strained the relaxed crystal, in revTPSS."], "in_general": "The cell is strained slightly along each independent direction, its atoms are relaxed, and the elastic constants are read from the stresses, in the ground state's own method and magnetic order. The moduli are Hill's means for a dense polycrystal at 0 K. They say how a perfect crystal gives at first, and nothing of when it yields or breaks. Our DFT code, VASP or ABINIT gives the forces and stresses, and our own scripts fit the constants to them. Outside our DFT code they also relax the atoms, and they correct VASP's stress for its cutoff."}, "notes": ["VASP strained the relaxed crystal, in revTPSS."], "values": {"bulk_modulus_in_GPa": 151, "shear_modulus_in_GPa": 125, "Young's_modulus_in_GPa": 294}, "structure": {"cell": {"a": 3.068, "c": 3.499}, "sites": [["Mg", "1a", 0, 0, 0], ["B", "2d", "1/3", "2/3", 0.5]], "relaxed_in": "revTPSS", "starting_structure": "a measured one from the Crystallography Open Database"}, "notes_on_the_results": {"notes": ["Elastic constants in GPa (atoms relaxed under strains of about 2%, x along a and y in the plane of a and b): C₁₁ = 432, C₁₂ = 57.6, C₁₃ = 37.9, C₃₃ = 266, C₄₄ = 78.3.", "A polycrystal, by Hill's mean: bulk modulus 151 GPa, shear modulus 125 GPa, Young's modulus 294 GPa, Poisson's ratio 0.18."]}, "run_times": {"this_calculation": ["The learned potential PET-OMat, finite-difference Hessian to precondition DFT's relaxation, 4 runs (3 atoms): 1 to 13 s each on 4 vCPUs (Intel Xeon), summing to 26 s.", "VASP, revTPSS relaxation in a fixed cell for the elastic constants, 4 runs (3 atoms, 12,096 k-points): from 29 s (1 step) to 5.4 min (4 steps) on 16 vCPUs, summing to 11 min.", "Together these used 3.0 vCPU-hours."]}}